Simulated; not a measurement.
{"formula": "ZrCoRhGa", "space_group": "F-43m", "property": "magnetic ground state among collinear orders", "method": {"name": "r²SCAN", "program": "dft", "known_error": "On metals of V to Ni other than oxides and halides in our tests, it told rightly whether a magnet has a net moment or is an antiferromagnet in 82 of 96, made strong magnets' net moments 14% too large on average, and gave moments to 13 of 22 that have no magnetic order. Its competing phases and elements may have used any of our builds. Put on one zero, their energies agreed within 0.13 meV per atom in nine of ten, but about one magnetic run in fifty ended in another state."}, "notes": ["The moments are spins alone, and a site's is that within a sphere whose radius is about 0.4 of its atom's shortest bond.", "r²SCAN puts the magnetic metals Cr, Fe and Co too low in energy beside many of their compounds, so one that has been made can seem unstable, most of all where that element is among its competing phases.", "Plain r²SCAN's moments in the antiferromagnetic metals that we tested were about right where the measured ones are large, but 1 to 2 μB too high where those are about 2 μB or less. Plain r²SCAN also gives moments, small or large, to many metals that have no magnetic order."], "caution": "Some of these results are doubtful; see the notes after them.", "structure": {"cell": {"a": 6.198}, "sites": [["Zr", "4a", 0, 0, 0], ["Co", "4c", 0.25, 0.25, 0.25], ["Rh", "4d", 0.75, 0.75, 0.75], ["Ga", "4b", 0.5, 0.5, 0.5]], "relaxed_in": "r²SCAN", "starting_structure": "a calculated one from the Open Quantum Materials Database"}, "values": {"magnetic_order": "antiferromagnetic", "kind_of_order_is_decided_in_this_method": true, "net_moment_μB_per_formula_unit": 0.0, "site_moments_μB": {"Co": [1.46, -1.46], "Rh": [0.13, -0.13]}, "list_of_orders": [{"order": "the ground state's order (spins opposed in 2/3 of the Co–Co pairs at 4.38 Å and none at 6.20 Å)", "energy_meV_per_magnetic_atom": -53}, {"order": "parallel spins", "energy_meV_per_magnetic_atom": 0}, {"order": "spins opposed in 2/3 of the Co–Co pairs at 4.38 Å and 1/3 at 6.20 Å", "energy_meV_per_magnetic_atom": 12.5}, {"order": "spins opposed in half of the Co–Co pairs at 4.38 Å and all at 6.20 Å", "energy_meV_per_magnetic_atom": 168}]}, "ground_state": {"method": "r²SCAN", "program": "dft", "energy_above_hull_meV_per_atom": 10}, "notes_on_the_results": {"notes": ["By their coarse meshes of k-points, the list's energies can be several meV off.", "Spins are opposed in 2/3 of the Co–Co pairs at 4.38 Å and in none at 6.20 Å. The spins form alternating (100) layers, 3.1 Å apart.", "This is the lowest state found from five collinear starts. The list's distances and energies, per Co, are from rougher runs with fewer k-points, on the structure relaxed from parallel spins. With the full k-points, and relaxed only where that promised a gain, this state lies 55 meV per Co below parallel spins. Relaxing this order promised next to no gain, so its structure is the one to which the parallel start relaxed. The list leaves out the state without moments, which lies at +342."]}}